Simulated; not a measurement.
{"formula": "LuAlO3", "space_group": "Pnma", "property": "Seebeck coefficient against doping and temperature", "of": {"carriers": "electrons"}, "method": {"name": "Boltzmann equation at a constant relaxation time, on HSE06's bands with spin–orbit coupling", "program": "The DFT code and BoltzTraP2 26.3.1", "known_error": "In our only tests with gaps over 1 eV in r²SCAN, on three oxides and TiCoSb, whose gaps reach 2.2 eV, it fell short of all 14 measured coefficients, typically by a third. Our tests had bands that were fitted to HSE06's levels at fewer k-points."}, "notes": ["Each mass is that of one parabolic band with as many electrons and the same conductivity or Seebeck coefficient.", "The values without an axis are for grains of all orientations side by side.", "While one sign of carrier conducts, the coefficient depends on how the relaxation time changes with energy, and not on its length. The second set of values has scattering in proportion to the density of states, which in doped crystals missed measurements by more, nearly always falling short, and sometimes had the wrong sign.", "Doping only moves the Fermi level in the static crystal's bands, which is crude at 10²¹ per cm³. Phonon drag and polarons are left out, and whether the crystal can be so doped or so heated isn't calculated.", "The remaining notes are on the crystal's structure and ground state.", "The gap in r²SCAN is typically 20 to 30% too narrow, by our tests."], "caution": "The crystal's structure or ground state is in some doubt; see the notes after the results.", "values": {"net_doping_per_cm3": [1e+18, 1e+19, 1e+20, 1e+21], "seebeck_coefficient_microvolt_per_K": {"300 K": [-379, -191, -58, -39], "600 K": [-479, -286, -129, -78], "900 K": [-571, -376, -205, -117]}, "seebeck_coefficient_with_scattering_by_density_of_states_microvolt_per_K": {"300 K": [-332, -148, -18, 25], "600 K": [-416, -222, -49, 68], "900 K": [-481, -285, -100, 48]}, "seebeck_coefficient_by_axis_microvolt_per_K": {"a": {"300 K": [-380, -192, -62, -55], "600 K": [-488, -295, -146, -110], "900 K": [-597, -403, -238, -153]}, "b": {"300 K": [-379, -191, -59, -31], "600 K": [-480, -286, -130, -58], "900 K": [-566, -370, -197, -88]}, "c": {"300 K": [-379, -190, -52, -17], "600 K": [-471, -276, -111, -42], "900 K": [-547, -351, -175, -76]}}, "conductivity_over_relaxation_time_1e18_per_ohm_m_s": {"300 K": [0.065, 0.64, 5.5, 19], "600 K": [0.056, 0.55, 4.4, 18], "900 K": [0.039, 0.38, 3.2, 16]}, "conductivity_over_relaxation_time_by_axis_1e18_per_ohm_m_s": {"a": {"300 K": [0.064, 0.63, 5.5, 26], "600 K": [0.056, 0.55, 4.6, 25], "900 K": [0.042, 0.41, 3.6, 23]}, "b": {"300 K": [0.063, 0.62, 5.3, 20], "600 K": [0.055, 0.53, 4.3, 17], "900 K": [0.037, 0.37, 3.1, 14]}, "c": {"300 K": [0.069, 0.68, 5.7, 13], "600 K": [0.058, 0.57, 4.3, 12], "900 K": [0.037, 0.36, 2.9, 11]}}, "fermi_level_above_the_conduction_band_bottom_eV": {"300 K": [-0.05, 0.02, 0.17, 0.37], "600 K": [-0.16, -0.03, 0.13, 0.35], "900 K": [-0.32, -0.13, 0.06, 0.3]}, "conductivity_mass_in_electron_masses": {"300 K": [0.43, 0.44, 0.51, 1.4], "600 K": [0.5, 0.51, 0.64, 1.6], "900 K": [0.73, 0.74, 0.88, 1.8]}, "seebeck_mass_in_electron_masses": {"300 K": [0.41, 0.41, 0.42, 1.3], "600 K": [0.45, 0.45, 0.53, 1.4], "900 K": [0.61, 0.62, 0.72, 1.4]}, "highest_power_factor_over_relaxation_time_1e10_W_per_m_K2_s": {"300 K": 3.0, "600 K": 11, "900 K": 22}, "doping_at_that_power_factor_per_cm3": {"300 K": 8e+20, "600 K": 1e+21, "900 K": 1e+21}, "seebeck_coefficient_at_that_power_factor_microvolt_per_K": {"300 K": -42, "600 K": -78, "900 K": -117}, "with_a_coefficient_of_at_least_100_microvolt_per_K": {"highest_power_factor_over_relaxation_time_1e10_W_per_m_K2_s": {"300 K": 2.5, "600 K": 8.1}, "doping_at_that_power_factor_per_cm3": {"300 K": 2e+19, "600 K": 2e+20}, "seebeck_coefficient_at_that_power_factor_microvolt_per_K": {"300 K": -139, "600 K": -100}}, "gap_of_these_bands_eV": 7.72}, "structure": {"cell": {"a": 5.33, "b": 7.307, "c": 5.094}, "sites": [["Lu", "4c", 0.0632, 0.25, 0.484], ["Al", "4a", 0, 0, 0], ["O", "4c", 0.471, 0.25, 0.5971], ["O", "8d", 0.2007, 0.5504, 0.6992]], "relaxed_in": "r²SCAN", "starting_structure": "a calculated one from the Materials Project"}, "ground_state": {"method": "r²SCAN", "program": "dft", "energy_above_hull_meV_per_atom": 8, "magnetic_order": "none"}, "notes_on_the_results": {"notes": ["HSE06's levels were calculated at every k-point. A rough fit to them, from r²SCAN's bands, served only to choose the first of those k-points.", "The bands have a gap of 7.72 eV, against a gap of 6.72 eV in r²SCAN with spin–orbit coupling.", "Within 0.3 eV of their bottom, the conduction bands have minima at Γ (one valley) and at a point near k = (0, 0, 0.31) (2 valleys, 0.27 eV higher). Here k is in the reciprocal axes of the conventional cell. Valleys with a barrier of under 15 meV between them count as one. Where two bands cross, the interpolation can make the crossing look like a valley.", "The sums count the calculated bands' states within 1.2 eV of the band edges, with BoltzTraP2's limit on the Fermi function's argument (fd._FD_XMAX) set to 60. For the second set, our script finds the mean squared velocity at each energy in bins of 0.005 meV, on up to eight randomly shifted k-meshes.", "BoltzTraP2 interpolated the bands from 91 k-points that symmetry leaves distinct, and misses further points near the edges by about 2 meV. As a check, the sums were repeated with those further points in the interpolation, with other random shifts. That changes the given tables of Seebeck coefficients and conductivities by 2% or less, with a coefficient's size taken as at least 86 μV/K and at most 500.", "The highest power factor is sought among the dopings of 10¹⁷ to 10²¹ per cm³ that give the coefficient the carriers' own sign, and leave the Fermi level within 0.5 eV of the gap. At 600 and 900 K it is still rising at one of those limits. At 300 and 600 K its coefficient is under 100 μV/K in size, so the carriers' own conduction of heat would leave a poor thermoelectric.", "The remaining notes are on the crystal's structure and ground state.", "Learned potentials relaxed some other structures of this formula and put them higher, and DFT didn't calculate them, so one may still be lower."]}, "run_times": {"this_property": ["r²SCAN+SOC single point with band energies, 6 runs (20 atoms, 54 k-points): from 11 s (bands at 4 k-points) to 24 s (bands at 21 k-points) on 16 vCPUs (AMD EPYC), summing to 1.9 min.", "Gaussian-process model of a hybrid's correction to the bands, 4 runs: 1 to 3 s each on 4 vCPUs (AMD EPYC), summing to 8 s.", "HSE06+SOC single point with band energies, 9 runs (20 atoms, 24 k-points, light settings): from 2.3 min (bands at 6 k-points) to 8.5 min (bands at 44 k-points) on 16 vCPUs, summing to 39 min.", "BoltzTraP2, band interpolation and Boltzmann transport, 2 runs (20 atoms, 19 bands): 38 s (119 irreducible k-points) and 44 s (91 irreducible k-points) on 4 vCPUs (AMD EPYC).", "BoltzTraP2, band interpolation and search for valleys (20 atoms, 19 bands, 91 irreducible k-points): 3 s on 4 vCPUs (AMD EPYC).", "Together these used 11 vCPU-hours."]}}